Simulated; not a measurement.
{"formula": "Fe2AlSi", "space_group": "Fm-3m", "property": "plasma frequency and Fermi velocity", "method": {"name": "r²SCAN", "program": "The DFT code and BoltzTraP2 26.3.1", "known_error": "In our tests on 28 metals, its plasma frequencies missed the measured ones by 13% in the median and were mostly too high, most of all in the magnets Fe and FeSn, at 1.7 and 2.6 times the measured."}, "notes": ["BoltzTraP2 interpolated the bands from 165 irreducible k-points. The sums over the Fermi surface are at 300 K, without spin–orbit coupling. The plasma frequency is Drude's, unscreened. All electrons are taken to have one mean free path λ, which isn't calculated. Correlations that make electrons heavier are left out.", "These are the figures of the magnetic order that is given, and can change much with that order.", "The remaining notes are on the crystal's structure and ground state.", "r²SCAN puts the magnetic metals Cr, Fe and Co too low in energy beside many of their compounds, so one that has been made can seem unstable, most of all where that element is among its competing phases."], "caution": "The crystal's structure or ground state is in some doubt; see the notes after the results.", "values": {"plasma_frequency_eV": 5.24, "rms_fermi_velocity_1e5_m_per_s": 4.25, "resistivity_times_mean_free_path_1e-16_ohm_m2": 8.47, "spin_polarisation_of_current_percent": -7}, "structure": {"cell": {"a": 5.55}, "sites": [["Fe", "8c", 0.25, 0.25, 0.25], ["Al", "4a", 0, 0, 0], ["Si", "4b", 0.5, 0.5, 0.5]], "relaxed_in": "r²SCAN", "starting_structure": "a calculated one from the Alexandria database"}, "ground_state": {"method": "r²SCAN", "program": "dft", "energy_above_hull_meV_per_atom": 33, "magnetic_order": "ferromagnetic", "kind_of_order_is_decided_in_this_method": false}, "notes_on_the_results": {"notes": ["The mean plasma frequency is 3.56 eV for the majority spin and 3.84 eV for the minority spin, which add in squares. In these sums the two spins have 0.13 and 0.49 states per eV and atom, with root-mean-square velocities of 6.37 and 3.50 × 10⁵ m/s. With one relaxation time, the current's spin polarisation is 7%, in favour of the minority spin.", "The remaining notes are on the crystal's structure and ground state.", "The magnetic order is undecided, since the lowest states are too close to rank with confidence. DFT often gives a metal weak moments that the real one lacks, so this one's may not be real."]}, "run_times": {"this_property": ["r²SCAN single point with band energies, 3 runs (4 atoms, 17×17×17 k-mesh, spin-polarised): from 16 s (bands at 72 k-points) to 21 s (bands at 320 k-points) on 4 vCPUs (AMD EPYC), summing to 54 s.", "BoltzTraP2, band interpolation and Boltzmann transport, 2 runs (4 atoms, 12 bands): 21 s (72 irreducible k-points) and 22 s (165 irreducible k-points) on 4 vCPUs (Intel Xeon).", "Together these used 6.5 vCPU-minutes."]}}